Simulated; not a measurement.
{"formula": "Hf7ZrO16", "space_group": "P-1", "property": "large polarons", "method": {"name": "r²SCAN, by Fröhlich's model and Feynman's solution of it, from the band masses, the Born charges and the vibrations at Γ", "program": "dft", "known_error": "In our tests on six simple semiconductors and halides, the electrons' coupling lay within 20% of the value that follows from measurements in five (listed by Devreese, arXiv:cond-mat/0004497) and was half of it in CuCl (whose measured phonon we took from memory), and holes, edges of d or f bands and compounds of Pb, Bi or Po weren't tested."}, "notes": ["Spin–orbit coupling is left out. Where an edge is made of the levels of Hf, other than s levels, it can change that carrier's mass severalfold, and the other values change with the mass.", "Masses are in electron masses, at the polar phonons' energy from each band edge, and α is the Fröhlich coupling. The model leaves out short-range forces, which can trap a carrier whatever its α.", "The remaining notes are on the crystal's structure and ground state.", "The gap in r²SCAN is typically 20 to 30% too narrow, by our tests."], "values": {"electron_frohlich_coupling": 2.93, "electron_polaron_binding_meV": 244, "electron_polaron_mass_m_e": 3.9, "hole_frohlich_coupling": 3.72, "hole_polaron_binding_meV": 314, "hole_polaron_mass_m_e": null, "mean_longitudinal_polar_phonon_meV": 80}, "structure": {"cell": {"a": 8.501, "b": 8.502, "c": 9.49, "alpha": 110.88, "beta": 108.04, "gamma": 104.81}, "sites": [["Hf", "2i", 0.1248, 0.1172, 0.284], ["Hf", "2i", 0.1249, 0.6171, 0.784], ["Hf", "2i", 0.1667, 0.4087, 0.0337], ["Hf", "2i", 0.166, 0.9085, 0.5341], ["Hf", "2i", 0.3331, 0.091, 0.9659], ["Hf", "2i", 0.3327, 0.59, 0.4655], ["Hf", "2i", 0.375, 0.3833, 0.7161], ["Zr", "2i", 0.3758, 0.8832, 0.2169], ["O", "2i", 0.0886, 0.1317, 0.887], ["O", "2i", 0.0887, 0.6315, 0.387], ["O", "2i", 0.1094, 0.6458, 0.0139], ["O", "2i", 0.1103, 0.1475, 0.5154], ["O", "2i", 0.1317, 0.345, 0.2349], ["O", "2i", 0.1318, 0.8452, 0.7348], ["O", "2i", 0.2442, 0.9525, 0.3635], ["O", "2i", 0.2447, 0.4518, 0.8629], ["O", "2i", 0.2551, 0.0494, 0.1371], ["O", "2i", 0.2552, 0.5479, 0.637], ["O", "2i", 0.3667, 0.1546, 0.7648], ["O", "2i", 0.3678, 0.6529, 0.2649], ["O", "2i", 0.3896, 0.3528, 0.4847], ["O", "2i", 0.3895, 0.8528, 0.9837], ["O", "2i", 0.4098, 0.8668, 0.612], ["O", "2i", 0.4113, 0.368, 0.1122]], "relaxed_in": "r²SCAN", "starting_structure": "an ordered model of a disordered alloy, made by putting other elements into a structure from the Materials Project or the Crystallography Open Database and relaxing it with the learned potential PET-OMat"}, "ground_state": {"method": "r²SCAN", "program": "dft", "energy_above_hull_meV_per_atom": 0, "magnetic_order": "none"}, "notes_on_the_results": {"notes": ["ε∞ is 4.58 and ε₀ is 18.0, and 1/ε∞ − 1/ε₀, as a mean over directions, is 0.162. The longitudinal polar modes that screen most lie between 59 and 97 meV.", "Electrons: the conductivity mass is 1.9, and α uses ⟨√m⟩² = 1.9. Summed over the polar modes, α is 2.93, and with a mean phonon of 80 meV the length √(ħ/2mω) is 5.0 Å. The polaron is bound by 244 meV, and its mass is 3.9. With the band's anisotropy, the coupling adds to the polaron's mass, to first order, as α = 3.48 would in a round band. By direction and band, the masses run from about 1.0 to 5.8 or more, so one mass stands for them only roughly. So heavy a carrier, with so short a length, may really be a small polaron, which this model doesn't describe. The band is no ellipsoid, and by a rough estimate its warping could change the polaron's mass by a tenth to a fifth.", "Holes: the conductivity mass is 2.6, and α uses ⟨√m⟩² = 3.0. Summed over the polar modes, α is 3.72, and with a mean phonon of 80 meV the length √(ħ/2mω) is 4.0 Å. The polaron is bound by 314 meV, and its mass is 7.4. With the band's anisotropy, the coupling adds to the polaron's mass, to first order, as α = 4.54 would in a round band. By direction and band, the masses run from about 1.6 to 13 or more, so one mass stands for them only roughly. So heavy a carrier, with so short a length, may really be a small polaron, which this model doesn't describe. The conductivity mass and the polaron's mass are unsure, since they depend on how the band is interpolated and averaged between the calculated directions. The band is no ellipsoid, and by a rough estimate its warping could change the polaron's mass by over a fifth. So the polaron's mass counts as no value.", "Each band within 0.12 eV of an edge is calculated out to 0.4 Å⁻¹ from it, and interpolated smoothly between the calculated directions. The conductivity mass is from the carriers' mean squared speed in those bands, by Boltzmann's weights. Their kT is set to two fifths of the phonons' energy, so that a parabolic band's current would be carried at that energy.", "For the coupling and the range of masses, a band is taken as a parabola in each direction, which understates α and the polaron's mass where it flattens further out. Where it doesn't reach the phonons' energy, the parabola is fitted where it comes nearest to that, and is rough. In the coupling, a split-off band counts by its Boltzmann factor at 300 K, or is left out if it's over 0.04 eV away and flat in some direction. A polaron's mass is the conductivity mass times the factor that Feynman's whole solution gives for the ellipsoid that best fits its band."]}, "run_times": {"this_property": ["r²SCAN DFPT Γ-point phonons, permittivity and Born charges with their ground state (48 atoms, 3×3×3 k-mesh, further k-points of its own for the field's response): 13 s on one H100 GPU.", "r²SCAN single point with band energies, 5 runs (48 atoms, 3×3×3 k-mesh): from 20 s (bands at 15 k-points) to 3.2 min (bands at 190 k-points) on 16 vCPUs, summing to 8.4 min.", "r²SCAN single point with band energies, 3 runs (48 atoms, 3×3×3 k-mesh, bands at 15 k-points): 66 s to 1.7 min each on 4 vCPUs (Intel Xeon), summing to 4.1 min.", "Together these used 2.5 vCPU-hours and 13 s of an H100."]}}